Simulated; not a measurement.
{"formula": "AcIrBeN", "space_group": "P4/nmm", "property": "plasma frequency and Fermi velocity", "method": {"name": "r²SCAN", "program": "The DFT code and BoltzTraP2 26.3.1", "known_error": "In our tests on 28 metals, its plasma frequencies missed the measured ones by 13% in the median and were mostly too high, most of all in the magnets Fe and FeSn, at 1.7 and 2.6 times the measured."}, "notes": ["BoltzTraP2 interpolated the bands from 400 irreducible k-points. The sums over the Fermi surface are at 300 K, without spin–orbit coupling. The plasma frequency is Drude's, unscreened. All electrons are taken to have one mean free path λ, which isn't calculated. Correlations that make electrons heavier are left out."], "structure": {"origin_choice": 2, "cell": {"a": 3.903, "c": 8.361}, "sites": [["Ac", "2c", 0.25, 0.25, 0.3312], ["Ir", "2a", 0.75, 0.25, 0], ["Be", "2c", 0.25, 0.25, 0.8396], ["N", "2c", 0.25, 0.25, 0.6444]], "relaxed_in": "r²SCAN", "starting_structure": "a calculated one from the Alexandria database"}, "values": {"plasma_frequency_eV": 4.98, "rms_fermi_velocity_1e5_m_per_s": 7.61, "resistivity_times_mean_free_path_1e-16_ohm_m2": 16.7, "lowest_plasma_frequency_eV": 1.02, "highest_plasma_frequency_eV": 6.06, "resistivity_times_mean_free_path_along_best_axis_1e-16_ohm_m2": 11.4, "resistivity_times_mean_free_path_along_worst_axis_1e-16_ohm_m2": 293}, "ground_state": {"method": "r²SCAN", "program": "dft", "energy_above_hull_meV_per_atom": 0, "magnetic_order": "none"}, "notes_on_the_results": {"notes": ["The plasma frequency is 6.06 eV in the ab plane and 1.02 along c, with a root mean square of 4.98. On their own k-mesh, these sums have 0.26 states per eV and atom at the Fermi level.", "The resistivity times λ is 11.4 × 10⁻¹⁶ Ω m² in the ab plane and 293 along c, with a harmonic mean of 16.7.", "The remaining notes are on the crystal's structure and ground state.", "Spin–orbit coupling takes the ground state's density of states at the Fermi level from 0.27 to 0.33 per eV per atom."]}, "run_times": {"this_property": ["r²SCAN single point with band energies, 2 runs (8 atoms, 384 k-points): 25 s (bands at 72 k-points) and 35 s (bands at 164 k-points) on 4 vCPUs (Intel Xeon).", "r²SCAN single point with band energies, 3 runs (8 atoms, 384 k-points): from 16 s to 17 s (both of those: bands at 320 k-points) on 16 vCPUs (Intel Xeon), summing to 49 s.", "BoltzTraP2, band interpolation and Boltzmann transport, 3 runs (8 atoms, 7 bands): from 6 s (72 irreducible k-points) to 8 s (164 irreducible k-points) on 4 vCPUs (AMD EPYC), summing to 21 s.", "Together these used 18 vCPU-minutes."]}}